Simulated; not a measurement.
{"formula": "AgCl", "space_group": "Fm-3m", "property": "the gap and the moments in HISS, a hybrid with two range separations", "method": {"name": "a middle-range hybrid, starting from the crystal as relaxed in r²SCAN", "program": "dft", "run_in": "HISS", "in_general": "HISS has exact exchange only at middle range (Lucero et al., 2012). Spin–orbit coupling and zero-point motion are left out. Allowing for those, in our tests it usually beat HSE06 in main-group semiconductors above 1.5 eV (tetrahedral ones mostly within 0.3), copper and silver halides, and wide-gap ionic crystals, though there it stays too narrow. Narrower gaps were too wide, and transition-metal oxides' by up to 3 eV. The DFT code gives the levels and the moments, and our own scripts find the band edges among them.", "caveats": ["The authors of HISS fitted its three parameters partly to the band gaps of a small set of solids, and this crystal may have been among them."]}, "notes": ["The DFT code calculated the crystal as relaxed in r²SCAN, with no atom moved, in HISS, which has exact exchange only at middle range, on PBE: at most 36%, where two electrons are 0.8 Å apart, and none where they meet or are far apart."], "structure": {"cell": {"a": 5.545}, "sites": [["Ag", "4a", 0, 0, 0], ["Cl", "4b", 0.5, 0.5, 0.5]], "relaxed_in": "r²SCAN", "starting_structure": "a measured one from the Crystallography Open Database"}, "values": {"band_gap_by_HISS_in_eV": 3.14, "excess_of_the_least_direct_gap_over_the_band_gap_by_HISS_in_eV": 2.16}, "notes_on_the_results": {"notes": ["Band gap (HISS): 3.14 eV, indirect, from L to Γ. The least direct gap is 5.30 eV, at a point near k = (0.11, 0.11, 0). r²SCAN's own gap is 1.48 eV, and its least direct gap is 3.56 eV. Here k is in the reciprocal axes of the conventional cell."]}, "run_times": {"this_calculation": ["HISS single point with band energies (2 atoms, 7×7×7 k-mesh, bands at 2 k-points): 9 s on 16 vCPUs (Intel Xeon)."]}}